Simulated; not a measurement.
{"material": "amorphous SiO₂/largely crystalline HfO₂ with an oxide layer of 50% Ce and 50% Zr", "family": "dipole layers between amorphous silica and largely crystalline hafnia", "design": {"dopant": "Ce", "codopant": "Zr", "share": 50}, "added_cations_1e14_per_cm2": {"Ce": 3.63, "Zr": 3.63}, "method": "Learned potentials made this structure. NEP89 quenched the two films, and PET-MAD relaxed them, and then, with every mass set to 25 u, melted the middle of the stack at 5000 K, held it at 3200 K for 4.5 ps, cooled it to 1400 K in 9 ps and then to 100 K, and relaxed it. r²SCAN at 500 eV (PAW, Γ point, dipole correction) then relaxed it for up to 12 steps, towards 0.12 eV/Å. Atoms tagged 0 stayed where the potentials put them, and those tagged 2 moved as one body. The undoped stacks' and crystalline oxides' values were calculated beforehand in the DFT code, with the same PAW files. A threshold shift is the vacuum step of a blank, which is the same stack with a layer of HfO₂, less this stack's.", "check_against_measurements": "This method missed its check: for six elements, differences between mean shifts were 0.32 V off, where 0.25 was allowed and predicting no change gives 0.44. That supports a large change's direction, and not its size. The other quantities are unchecked. No measured shift was compared for Ce. No measured shift was compared for Zr.", "limits": "There is no silicon channel, gate metal or fixed charge, and the layer was put at the interface by hand. The potentials have no explicit long-range electrostatics. PET-MAD's energies favour large dipoles more than r²SCAN's do, so it probably exaggerates differences between layers. The slab's free faces can set its gap. The melt's height is fixed by an assumed volume for each oxide, which the added thickness mostly repeats.", "note": "This is one small glass. Its step scatters from glass to glass by 0.6 to 1.2 V, depending on the layer, so only the mean of many is a prediction. A state's shares are as the DFT code divides it among the atoms, and another division would give other shares.", "zero_of_the_shifts": "The blank only adds HfO₂ to HfO₂, which should shift nothing, yet its vacuum step lies 0.26 ± 0.05 V from that of the stack with no layer, for an unknown cause. So the zero of these shifts is unsure by about that much, and those from the blank were mostly more negative than the measured ones.", "threshold_shift_of_all_cells_V": {"mean": -0.404, "standard_error": 0.06, "cells": 124, "mean_from_the_stack_with_no_layer": -0.144}, "r2SCAN": {"vacuum_step_hafnia_less_silica_eV": -1.353, "slab_gap_eV": 1.521, "highest_filled_state_shares": {"Si": 0.0, "O": 0.95, "Hf": 0.05, "Ce": 0.0, "Zr": 0.0}, "lowest_empty_state_shares": {"Si": 0.0, "O": 0.05, "Hf": 0.0, "Ce": 0.95, "Zr": 0.0}, "threshold_shift_V": -0.564, "largest_force_left_eV_per_angstrom": 0.785, "dopants": {"Ce": {"effective_coordination_number": 5.15, "oxygen_bond_angstrom": 2.246, "share_of_its_oxygens_on_Si": 0.25, "share_of_its_oxygens_on_Hf": 0.83}, "Zr": {"effective_coordination_number": 5.03, "oxygen_bond_angstrom": 2.078, "share_of_its_oxygens_on_Si": 0.1, "share_of_its_oxygens_on_Hf": 0.86}}, "Si_O_Si_bridges": 44, "oxygens_on_one_Si": 8, "O_O_bonds": 0}, "structure_from_the_learned_potentials": {"cell_angstrom": [10.5, 10.5, 29.0], "elements": "Si Si O O Si O Si O O O O O Si O O O Si O O O O Si O O Si O O O O O Si O O O O O O Si O O Si O O O Si O O O O O O Si O Si O O O Si O Si Si O Si Si Si Si Si O Si O Si O O O O Hf O Hf O O Hf O O Hf Hf Hf O Hf Hf O Hf O O O O O O O O Hf Hf O O O Hf Hf O Hf O O O O O Hf O O Hf Hf O O O Hf O O O O O Hf O O O Hf Hf O O O O Hf Hf Hf O O O O O Ce O O Zr Ce O Zr Ce O Zr O O O Zr O O O O O O O Ce O", "tags": "111011001010100101001111001110011000111011100111001000000111101000000110222122221111121121111222212122212212221121122211112111211122212211212121111111111111111111111111", "positions_angstrom": [[2.775, 6.982, 11.232], [0.572, 4.927, 11.063], [9.351, 7.739, 9.798], [8.092, 8.083, 7.544], [0.241, 2.953, 8.832], [9.137, 3.872, 14.257], [3.524, 4.917, 7.569], [3.116, 3.634, 6.625], [1.992, 10.397, 10.245], [4.098, 6.416, 5.077], [4.802, 3.82, 11.319], [0.769, 2.7, 5.648], [1.718, 6.703, 14.131], [2.774, 8.664, 6.047], [2.64, 6.227, 7.21], [7.665, 1.358, 9.442], [5.498, 5.743, 5.709], [0.351, 4.412, 9.519], [1.29, 6.825, 5.121], [4.812, 10.078, 5.641], [2.7, 8.024, 9.962], [4.57, 5.08, 10.338], [2.01, 5.61, 10.965], [3.068, 2.081, 10.86], [6.309, 0.128, 5.835], [5.06, 5.32, 7.216], [4.31, 6.438, 11.186], [5.909, 9.58, 12.875], [3.508, 4.657, 9.157], [6.863, 2.955, 7.279], [2.055, 2.389, 6.604], [5.231, 2.128, 9.178], [4.602, 9.723, 10.433], [10.346, 6.828, 7.462], [1.585, 2.335, 8.162], [8.13, 5.674, 8.556], [3.352, 0.057, 12.54], [8.579, 2.188, 10.452], [5.463, 1.341, 11.703], [6.619, 6.899, 5.653], [2.252, 0.859, 11.52], [10.112, 1.973, 9.952], [8.703, 8.363, 12.335], [3.594, 10.123, 8.076], [2.75, 7.057, 5.816], [7.632, 6.256, 11.127], [5.95, 5.156, 9.559], [8.566, 1.657, 11.99], [6.418, 1.572, 5.076], [9.166, 7.465, 5.221], [9.436, 1.011, 14.534], [3.431, 10.082, 6.47], [10.021, 4.987, 5.711], [7.791, 7.989, 5.936], [2.642, 0.963, 6.106], [6.151, 4.342, 5.102], [6.517, 0.387, 7.42], [4.898, 10.317, 11.918], [2.545, 5.36, 14.451], [3.215, 9.536, 9.585], [4.666, 2.343, 10.697], [9.66, 3.036, 7.631], [7.478, 5.167, 9.945], [9.029, 7.041, 8.383], [10.364, 6.546, 5.851], [6.956, 3.012, 5.645], [6.589, 1.735, 8.306], [8.534, 3.008, 5.249], [9.867, 3.431, 6.056], [0.509, 3.703, 12.066], [8.956, 7.185, 11.292], [7.341, 9.453, 5.383], [6.002, 7.403, 23.918], [8.394, 9.152, 21.911], [3.194, 0.402, 23.865], [2.174, 2.572, 19.909], [5.673, 2.152, 22.107], [9.811, 0.399, 22.396], [6.001, 0.403, 23.918], [3.145, 9.153, 21.908], [8.304, 5.567, 19.774], [9.411, 2.581, 16.665], [1.045, 4.175, 16.494], [8.852, 2.328, 19.765], [0.906, 2.216, 17.085], [7.146, 9.152, 23.495], [10.478, 9.118, 14.191], [5.757, 9.73, 18.456], [4.56, 7.402, 22.391], [4.169, 7.448, 20.244], [6.37, 6.22, 16.923], [2.01, 1.409, 15.553], [10.334, 7.78, 17.264], [5.673, 5.652, 22.106], [3.144, 2.153, 21.909], [0.752, 0.399, 23.921], [3.144, 5.656, 21.909], [6.721, 1.041, 15.112], [8.442, 3.903, 23.87], [9.547, 7.81, 15.473], [1.898, 5.649, 23.496], [6.001, 3.903, 23.92], [0.422, 9.151, 22.108], [2.75, 2.693, 18.046], [7.147, 5.652, 23.496], [1.897, 2.15, 23.496], [7.135, 4.268, 16.86], [7.146, 2.151, 23.496], [0.752, 3.9, 23.924], [3.193, 3.902, 23.864], [9.509, 5.313, 18.102], [1.739, 4.905, 19.613], [8.394, 2.153, 21.912], [9.964, 2.467, 13.219], [1.365, 8.163, 19.4], [3.194, 7.403, 23.867], [9.81, 7.4, 22.396], [4.561, 3.903, 22.392], [4.401, 3.116, 15.904], [0.15, 6.435, 14.467], [8.165, 9.324, 15.42], [3.6, 5.634, 19.607], [0.422, 5.65, 22.109], [9.629, 4.044, 20.406], [7.186, 3.768, 19.768], [9.673, 7.123, 20.078], [0.421, 2.15, 22.111], [0.694, 6.357, 18.593], [4.179, 3.768, 20.232], [2.041, 0.578, 19.911], [0.754, 7.4, 23.921], [1.898, 9.149, 23.495], [9.81, 3.9, 22.397], [4.818, 10.417, 20.106], [8.443, 7.402, 23.871], [8.443, 0.401, 23.869], [4.753, 5.019, 17.987], [2.934, 9.331, 19.869], [4.561, 0.404, 22.393], [3.778, 8.049, 16.413], [5.672, 9.153, 22.105], [9.515, 0.477, 20.304], [8.394, 5.654, 21.911], [3.695, 9.202, 18.039], [8.089, 3.736, 10.417], [9.818, 9.309, 19.017], [1.06, 1.089, 12.565], [2.624, 6.426, 17.651], [8.401, 0.729, 16.521], [7.984, 10.106, 13.431], [5.754, 8.232, 17.024], [3.142, 4.694, 16.254], [5.777, 3.094, 18.316], [7.617, 1.75, 18.261], [9.114, 4.503, 16.115], [3.886, 9.847, 15.342], [5.284, 0.869, 17.44], [2.199, 7.459, 12.693], [4.8, 1.164, 15.559], [4.61, 6.275, 15.819], [0.327, 2.404, 19.03], [10.121, 6.111, 11.612], [6.907, 6.549, 18.808], [10.275, 0.208, 17.252], [7.804, 9.723, 18.16], [8.091, 6.428, 15.789], [1.67, 10.154, 14.467], [2.151, 7.902, 15.184]]}, "structure_after_r2SCAN": {"cell_angstrom": [10.5, 10.5, 29.0], "elements": "Si Si O O Si O Si O O O O O Si O O O Si O O O O Si O O Si O O O O O Si O O O O O O Si O O Si O O O Si O O O O O O Si O Si O O O Si O Si Si O Si Si Si Si Si O Si O Si O O O O Hf O Hf O O Hf O O Hf Hf Hf O Hf Hf O Hf O O O O O O O O Hf Hf O O O Hf Hf O Hf O O O O O Hf O O Hf Hf O O O Hf O O O O O Hf O O O Hf Hf O O O O Hf Hf Hf O O O O O Ce O O Zr Ce O Zr Ce O Zr O O O Zr O O O O O O O Ce O", "tags": "111011001010100101001111001110011000111011100111001000000111101000000110222122221111121121111222212122212212221121122211112111211122212211212121111111111111111111111111", "positions_angstrom": [[2.993, 6.954, 11.202], [0.701, 4.905, 11.022], [9.425, 7.677, 9.822], [8.092, 8.083, 7.544], [0.256, 2.968, 8.819], [9.66, 3.812, 14.146], [3.524, 4.917, 7.569], [3.116, 3.634, 6.625], [2.102, 10.298, 10.286], [4.098, 6.416, 5.077], [4.86, 3.752, 11.338], [0.769, 2.7, 5.648], [2.514, 6.568, 14.177], [2.774, 8.664, 6.047], [2.64, 6.227, 7.21], [7.694, 1.379, 9.428], [5.498, 5.743, 5.709], [0.425, 4.439, 9.473], [1.29, 6.825, 5.121], [4.812, 10.078, 5.641], [2.863, 7.97, 9.934], [4.664, 4.973, 10.297], [2.08, 5.684, 10.978], [3.192, 1.981, 10.901], [6.309, 0.128, 5.835], [5.06, 5.32, 7.216], [4.491, 6.357, 11.101], [6.237, 9.389, 12.566], [3.543, 4.621, 9.154], [6.863, 2.955, 7.279], [2.055, 2.389, 6.604], [5.236, 2.113, 9.151], [4.776, 9.685, 10.273], [10.346, 6.828, 7.462], [1.585, 2.335, 8.162], [8.13, 5.674, 8.556], [3.651, -0.125, 12.432], [8.626, 2.17, 10.453], [5.66, 1.266, 11.605], [6.619, 6.899, 5.653], [2.457, 0.724, 11.554], [10.162, 1.979, 9.947], [8.984, 8.239, 12.472], [3.594, 10.123, 8.076], [2.75, 7.057, 5.816], [7.687, 6.253, 11.124], [6.042, 4.97, 9.528], [8.696, 1.58, 11.969], [6.418, 1.572, 5.076], [9.166, 7.465, 5.221], [9.718, 0.978, 14.44], [3.431, 10.082, 6.47], [10.021, 4.987, 5.711], [7.791, 7.989, 5.936], [2.642, 0.963, 6.106], [6.151, 4.342, 5.102], [6.517, 0.387, 7.42], [5.191, 10.21, 11.749], [3.484, 5.296, 14.264], [3.324, 9.487, 9.555], [4.77, 2.282, 10.703], [9.66, 3.036, 7.631], [7.549, 5.137, 9.962], [9.029, 7.041, 8.383], [10.364, 6.546, 5.851], [6.956, 3.012, 5.645], [6.589, 1.735, 8.306], [8.534, 3.008, 5.249], [9.867, 3.431, 6.056], [0.789, 3.601, 11.924], [9.063, 7.111, 11.332], [7.341, 9.453, 5.383], [7.369, 7.199, 23.777], [9.761, 8.948, 21.77], [4.562, 0.198, 23.724], [3.546, 2.186, 19.746], [7.04, 1.949, 21.966], [11.178, 0.195, 22.255], [7.368, 0.199, 23.777], [4.512, 8.949, 21.768], [9.608, 5.344, 19.644], [10.822, 2.572, 16.24], [2.54, 4.194, 16.649], [10.235, 2.134, 19.66], [2.178, 2.242, 16.898], [8.513, 8.948, 23.354], [11.318, 8.967, 14.194], [6.998, 9.62, 18.389], [5.927, 7.198, 22.25], [5.452, 7.284, 20.056], [7.422, 6.107, 16.913], [3.218, 1.38, 15.373], [11.282, 7.66, 17.215], [7.04, 5.448, 21.965], [4.511, 1.95, 21.768], [2.12, 0.195, 23.78], [4.511, 5.452, 21.768], [6.829, 0.779, 14.631], [9.81, 3.699, 23.729], [10.337, 7.817, 15.499], [3.265, 5.446, 23.355], [7.369, 3.7, 23.779], [1.79, 8.947, 21.967], [4.173, 1.98, 17.907], [8.514, 5.448, 23.356], [3.264, 1.946, 23.355], [8.279, 4.141, 16.793], [8.514, 1.947, 23.356], [2.119, 3.696, 23.783], [4.56, 3.698, 23.723], [10.727, 5.109, 17.912], [3.042, 4.742, 19.39], [9.761, 1.949, 21.771], [10.28, 2.318, 13.042], [2.598, 7.981, 19.166], [4.561, 7.199, 23.726], [11.177, 7.196, 22.256], [5.928, 3.699, 22.251], [5.499, 3.099, 15.802], [0.996, 6.183, 14.711], [8.966, 9.31, 15.554], [4.867, 5.44, 19.517], [1.789, 5.446, 21.968], [10.999, 3.855, 20.252], [8.512, 3.554, 19.703], [11.004, 6.873, 19.944], [1.788, 1.947, 21.97], [1.97, 6.119, 18.328], [5.507, 3.564, 20.059], [3.243, 0.283, 19.992], [2.121, 7.196, 23.78], [3.266, 8.945, 23.354], [11.177, 3.696, 22.256], [6.051, 10.282, 20.03], [9.81, 7.199, 23.73], [9.81, 0.197, 23.728], [5.914, 4.876, 17.812], [4.174, 9.086, 19.754], [5.928, 0.2, 22.252], [4.826, 7.974, 16.36], [7.039, 8.949, 21.964], [10.894, 0.292, 20.171], [9.761, 5.45, 21.77], [4.851, 9.31, 17.881], [8.198, 3.732, 10.473], [11.002, 9.01, 19.018], [1.371, 0.973, 12.695], [3.897, 6.416, 17.492], [9.706, 0.618, 16.432], [8.135, 10.043, 13.489], [6.812, 8.057, 17.081], [4.427, 4.755, 15.96], [7.098, 2.961, 18.224], [9.118, 1.724, 18.073], [10.134, 4.5, 15.846], [4.678, 9.687, 15.252], [6.77, 0.791, 17.374], [2.655, 7.427, 12.737], [5.303, 1.109, 15.889], [5.769, 6.306, 15.595], [1.696, 2.188, 18.853], [10.165, 5.967, 11.651], [8.153, 6.321, 18.756], [11.551, 0.065, 16.896], [9.03, 9.581, 18.284], [9.005, 6.346, 15.689], [2.546, 9.922, 14.502], [3.065, 7.718, 15.227]]}, "run_times": ["melt and quench of 2 cells with the learned potential PET-MAD, 64 runs (168 atoms): 3,961 to 6,236 s each on 4 vCPUs (AMD EPYC, Intel Xeon).", "r²SCAN relaxation, 126 runs (168 atoms): 419 to 7,261 s each on 16 vCPUs (AMD EPYC, Intel Xeon).", "HSE06 single point, 4 runs (168 atoms): 572 to 2,660 s each on 16 vCPUs (AMD EPYC, Intel Xeon).", "r²SCAN relaxation, with no result as it passed its time limit: 21,604 s on 16 vCPUs (AMD EPYC)."]}